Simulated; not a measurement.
{"formula": "CdIn6Br8", "space_group": "R-3", "property": "orbital make-up of the electronic states", "method": {"name": "r²SCAN+rVV10, with Löwdin's projections of the states", "program": "our DFT code", "known_error": "In our tests on 61 crystals, our DFT code and VASP agreed within 0.05 eV on a centre and 1 point on a share nine times in ten, but another choice of orbitals often changes a share by 10 to 60% of itself, and typically moves a centre by 0.1 eV, or by 0.3 for an early metal's d and 0.7 for a metal's p."}, "notes": ["Our DFT code projects the states on free atoms' orbitals, made orthogonal by Löwdin's method, and our own script averages over energy, so counts and shares are approximate.", "A shell's centre is the mean energy of the middle 80% of its filled states, over all its element's atoms, and its marks are the means around their 10% and 90% points. Its count includes its share of the bonds, so a formally empty shell has one too.", "In our tests against measurement (in arXiv:1505.05245 and arXiv:2007.11150), r²SCAN put the d states of Zn and Cd 1.6 to 3.2 eV too high.", "Energies are from the valence-band top, and states are counted down to −17 eV. A shell may have gaps between its marks, so its centre is a mean and needn't be a level. Weight in a distant band can pull a mark far out, and the centre too.", "The shares of the highest filled and the lowest empty state are means over any states that are degenerate with them. Those within 0.3 eV can differ, since a flatter band nearby can outweigh that state.", "The rest of the states lies in shells that aren't named, such as most elements' outer s, or in no orbital, as between the atoms. At the lowest empty state it is so large that the named shells are a poor description. Most metals' empty p shells aren't projected on, so their neighbours' counts and shares take in part of that weight.", "These states are calculated without spin–orbit coupling, which would split Br 4p and In 5p.", "The remaining notes are on the crystal's structure and ground state.", "The gap of a halide in r²SCAN+rVV10 is typically 25 to 35% too narrow, by our tests."], "caution": "The crystal's structure or ground state is in some doubt; see the notes after the results.", "values": {"filled_shells": {"Cd 4d": {"electrons_per_atom": 10.0, "centre_eV": -8.19, "lower_mark_eV": -8.3, "upper_mark_eV": -8.0}, "In 5s": {"electrons_per_atom": 1.9, "centre_eV": -2.45, "lower_mark_eV": -4.9, "upper_mark_eV": -0.2}, "In 5p": {"electrons_per_atom": 0.9, "centre_eV": null, "lower_mark_eV": null, "upper_mark_eV": -0.8}, "Br 4p": {"electrons_per_atom": 5.4, "centre_eV": -2.47, "lower_mark_eV": -4.4, "upper_mark_eV": -0.9}}, "shares_within_0.3_eV_of_the_valence_band_top_percent": {"Br 4p": 46, "In 5s": 44, "In 5p": 8, "the rest": 1}, "shares_within_0.3_eV_of_the_conduction_band_bottom_percent": {"In 5p": 58, "Br 4p": 11, "In 5s": 2, "the rest": 28}, "shares_of_the_highest_filled_state_percent": {"Br 4p": 48, "In 5s": 41, "In 5p": 10, "the rest": 2}, "shares_of_the_lowest_empty_state_percent": {"In 5p": 49, "Br 4p": 6, "In 5s": 3, "the rest": 43}}, "structure": {"cell": {"a": 9.751, "c": 18.349}, "sites": [["Cd", "3a", 0, 0, 0], ["In", "18f", 0.0145, 0.397, 0.9208], ["Br", "6c", 0, 0, 0.3006], ["Br", "18f", -0.0148, 0.2264, 0.0851]], "relaxed_in": "r²SCAN+rVV10", "starting_structure": "a calculated one from the Alexandria database"}, "ground_state": {"method": "r²SCAN+rVV10", "program": "our DFT code", "energy_above_hull_meV_per_atom": 45, "magnetic_order": "none"}, "notes_on_the_results": {"notes": ["Part of In 5p lies far down, among the s bands, which pull its lower mark down to −14.7 eV, and can pull its centre too, which comes out at −4.22 eV, so neither is given as a value.", "The remaining notes are on the crystal's structure and ground state.", "The crystal's relaxation moved far from the starting structure."]}, "run_times": {"this_property": ["Our DFT code, r²SCAN+rVV10 single point with density of states (15 atoms, 4×4×4 k-mesh, 8×8×8 k-mesh for the density of states): 45 s on 16 vCPUs (Intel Xeon)."]}}